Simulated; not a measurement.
{"material": "amorphous Fe₆₈Si₁₆Zr₁₆", "nominal_atomic_percent": {"Fe": 68.0, "Si": 16.0, "Zr": 16.0}, "how_its_cells_were_made": "The learned potential PET-OMat-S 1.0 cooled 4 melts of about 100 atoms (starting temperature 1800 to 2000 K) at 20 to 22 K/ps, with its pressure corrected to DFT's, to 45% of their starting temperature, and then to 300 K in a few ps. VASP, in r²SCAN at one k-point, with collinear spin from a ferromagnetic start, then relaxed each glass's atoms and volume at 0 K. So fast a quench leaves more disorder than a real glass has, and the composition may really crystallise or unmix.", "cell": "Number 2 of 4. One cell's values scatter about the glass's.", "atoms_in_the_cell": {"Fe": 68, "Si": 16, "Zr": 16}, "structure": {"method": "A learned potential's quench, relaxed in r²SCAN by VASP.", "cubic_cell_side_angstrom": 11.081, "positions_angstrom": {"Fe": [[7.23, 6.23, 4.07], [3.46, 5.63, 6.55], [4.88, 7.05, 2.83], [1.11, 4.77, 7.62], [5.51, 9.9, 7.35], [9.82, 5.8, 4.17], [1.79, 9.1, 9.2], [8.63, 1.84, 4.68], [0.21, 6.69, 9.02], [2.13, 3.25, 9.38], [2.85, 6.84, 4.24], [9.75, 4.86, 8.44], [5.61, 0.96, 0.78], [8.15, 0.98, 0.69], [0.31, 7.7, 4.24], [8.83, 7.81, 5.97], [5.69, 2.09, 7.02], [10.37, 0.16, 0.55], [1.63, 10.7, 0.28], [1.53, 3.79, 1.01], [6.35, 2.5, 4.75], [4.1, 8.39, 6.0], [1.01, 1.43, 1.94], [8.27, 5.64, 6.62], [5.29, 4.63, 3.56], [2.47, 5.9, 9.14], [0.1, 4.25, 10.17], [6.06, 4.69, 6.54], [3.04, 1.74, 0.54], [4.69, 3.38, 1.39], [8.8, 10.04, 9.92], [3.89, 7.94, 8.31], [5.08, 10.13, 2.27], [6.34, 7.17, 7.01], [1.18, 5.7, 2.81], [4.54, 2.15, 9.82], [10.35, 4.02, 6.18], [1.09, 0.8, 4.31], [7.06, 8.2, 2.3], [6.17, 3.75, 8.95], [2.95, 10.07, 7.33], [6.9, 10.02, 0.47], [10.51, 1.58, 5.96], [10.55, 6.43, 6.66], [1.81, 9.66, 4.76], [3.4, 5.56, 1.59], [9.81, 0.85, 2.8], [0.01, 2.33, 8.24], [9.44, 1.63, 9.81], [3.92, 3.75, 7.94], [10.55, 7.34, 2.01], [10.46, 9.02, 7.83], [8.13, 7.91, 0.2], [8.59, 3.81, 10.45], [9.52, 6.08, 10.74], [7.94, 9.43, 7.47], [0.79, 10.84, 6.92], [3.81, 7.08, 10.62], [3.94, 4.39, 10.49], [7.48, 5.65, 8.92], [10.35, 4.87, 1.51], [10.11, 2.63, 0.97], [2.87, 11.05, 2.53], [5.02, 5.87, 8.72], [0.05, 10.92, 9.32], [9.05, 9.63, 1.78], [2.17, 0.77, 9.05], [7.32, 0.39, 6.16]], "Si": [[4.21, 0.77, 8.0], [0.4, 10.06, 2.54], [4.32, 3.39, 5.56], [1.2, 5.26, 5.19], [8.16, 4.13, 4.89], [5.23, 8.3, 0.85], [3.87, 9.05, 3.82], [8.92, 8.02, 3.68], [1.11, 6.17, 0.31], [0.74, 1.82, 10.64], [4.92, 1.57, 2.87], [6.53, 2.86, 11.02], [5.12, 6.45, 5.12], [8.97, 7.44, 8.66], [9.38, 0.28, 7.73], [8.44, 6.12, 1.97]], "Zr": [[6.54, 8.94, 4.91], [4.28, 0.35, 5.17], [1.61, 7.72, 6.74], [10.84, 3.26, 3.63], [1.99, 2.4, 6.43], [2.82, 3.24, 3.35], [4.07, 10.26, 10.37], [7.25, 0.17, 3.12], [6.82, 0.58, 9.18], [8.21, 2.86, 7.38], [6.19, 5.67, 0.45], [10.84, 8.65, 10.87], [7.77, 3.35, 2.31], [6.35, 8.3, 9.41], [2.38, 8.26, 1.73], [9.87, 10.18, 5.06]]}}, "density": {"method": "The volume that VASP's r²SCAN gave after the learned potential's quench.", "known_error": "Against 31 measured amorphous metals it was 3% high on average, and its root-mean-square error in a change was 9%.", "g_per_cm3": 6.96}}